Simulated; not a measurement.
{"formula": "Ti2CoRhBi2", "space_group": "Pm", "property": "band gap", "method": {"name": "HSE06, without phonons or spin–orbit coupling, but for the values that name the coupling", "program": "dft", "known_error": "In our tests on eight compounds of Cr, Fe, Co or Ni without moments, HSE06's gap was always wider than the measured one, by 0.5 to 2.3 eV, about as much as it lay above plain r²SCAN's."}, "notes": ["In our tests on eight semiconductors of Ru or Ir, HSE06's gaps were 0.3 eV wider than measured on average, and r²SCAN's were the nearer in six.", "The change that spin–orbit coupling makes to the gap is from HSE06 made self-consistent with it.", "Coordinates of k are in the reciprocal axes of the conventional cell.", "The remaining notes are on the crystal's structure and ground state.", "r²SCAN puts the magnetic metals Cr, Fe and Co too low in energy beside many of their compounds, so one that has been made can seem unstable, most of all where that element is among its competing phases."], "caution": "The crystal's structure or ground state is in some doubt; see the notes after the results.", "structure": {"cell": {"a": 7.491, "b": 4.314, "c": 14.355, "beta": 99.86}, "sites": [["Ti", "1a", 0, 0, 0], ["Ti", "1a", 0.2445, 0, 0.7494], ["Ti", "1a", 0.4931, 0, 0.4921], ["Ti", "1a", 0.7522, 0, 0.2503], ["Ti", "1b", 0.245, 0.5, 0.2503], ["Ti", "1b", 0.493, 0.5, 0.9996], ["Ti", "1b", 0.7464, 0.5, 0.7482], ["Ti", "1b", 0.9956, 0.5, 0.4913], ["Co", "1a", 0.0605, 0, 0.1883], ["Co", "1a", 0.3059, 0, 0.9374], ["Co", "1a", 0.81, 0, 0.4307], ["Co", "1b", 0.306, 0.5, 0.4305], ["Rh", "1a", 0.5578, 0, 0.6844], ["Rh", "1b", 0.0579, 0.5, 0.6856], ["Rh", "1b", 0.5604, 0.5, 0.1867], ["Rh", "1b", 0.8104, 0.5, 0.9371], ["Bi", "1a", 0.1223, 0, 0.3717], ["Bi", "1a", 0.3617, 0, 0.1216], ["Bi", "1a", 0.6105, 0, 0.8753], ["Bi", "1a", 0.868, 0, 0.6137], ["Bi", "1b", 0.131, 0.5, 0.8765], ["Bi", "1b", 0.367, 0.5, 0.6139], ["Bi", "1b", 0.6229, 0.5, 0.3768], ["Bi", "1b", 0.8832, 0.5, 0.1278]], "relaxed_in": "r²SCAN", "starting_structure": "a calculated one from the Open Quantum Materials Database"}, "values": {"band_gap_eV": 0.94, "gap_type": "indirect", "valence_top_at": "Γ", "conduction_bottom_at": "zone-boundary point k = (0.5, 0.5, −0.5)", "least_direct_gap_eV": 1.04, "least_direct_gap_at": "Γ", "band_gap_with_spin_orbit_eV": 0.89, "least_direct_gap_with_spin_orbit_eV": 0.99}, "ground_state": {"method": "r²SCAN", "program": "dft", "energy_above_hull_meV_per_atom": 10, "band_gap_eV": 0.76, "band_gap_with_spin_orbit_eV": 0.72, "magnetic_order": "none"}, "notes_on_the_results": {"notes": ["The coupling changes the ground state's gap by at most a third, and on average narrows its direct gaps by under a third of the least one, so the bands are taken not to be inverted by it.", "The remaining notes are on the crystal's structure and ground state.", "The ground state's band edges weren't searched for again with spin–orbit coupling, so its gap with that may be too wide."]}, "run_times": {"this_property": ["HSE06 single point with band energies, 2 runs (24 atoms): 63 s (30 k-points, bands at 6 k-points) and 83 s (40 k-points, bands at 4 k-points) on 32 vCPUs (AMD EPYC).", "HSE06 single point with band energies (24 atoms, 8 k-points, bands at 4 k-points): 39 s on 16 vCPUs (AMD EPYC).", "HSE06+SOC single point with band energies (24 atoms, 30 k-points, bands at 1 k-point): 8.7 min on 32 vCPUs (AMD EPYC).", "Together these used 6.1 vCPU-hours."]}}